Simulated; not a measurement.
{"formula": "Sc2MgRh4In", "space_group": "R-3m", "property": "relaxed structure and formation energy", "method": {"name": "r²SCAN", "program": "dft", "known_error": "On alloys and other crystals with few anions or none in our tests, it missed measured formation enthalpies by 0.05 eV per atom and volumes by 1.5% on average. Its competing phases and elements may have used any of our builds. Put on one zero, their energies agreed within 0.13 meV per atom in nine of ten, but about one magnetic run in fifty ended in another state."}, "notes": ["A learned potential took the relaxation's first steps, and DFT finished it. No distortion of lower symmetry was looked for, except any that an order of spins or orbitals brings, so the crystal may be unstable against one.", "The hull is built from a list of measured and predicted phases of these elements, in the same method. Most of those were relaxed by a learned potential and then loosely by DFT, which in a few left the potential's cell as it was.", "In our tests the cohesive energies of 22 transition metals missed by 0.4 eV per atom on average, and a compound carries its elements' errors in proportion.", "The states at the Fermi level are averaged over about 0.1 eV.", "A label such as Rh1 counts that element's sites, in the structure's order.", "The formation energy is relative to hcp Sc (ferromagnetic in r²SCAN, unlike the real metal; the moments lower that metal by about 40 meV per Sc atom), hcp Mg, fcc Rh and tetragonal In.", "Our list of phases has no other structure of this formula, so none was compared."], "values": {"formation_energy_eV_per_atom": -0.885, "energy_above_hull_meV_per_atom": 0, "cohesive_energy_eV_per_atom": 5.13, "band_gap_eV": 0.0, "states_at_fermi_level_per_eV_per_atom": 0.33, "unenhanced_sommerfeld_coefficient_mJ_per_K2_per_mol_of_atoms": 0.78, "density_g_per_cm3": 8.31, "volume_Å3_per_atom": 16.0, "magnetic_order": "none", "dimensions_of_bonding": 3, "is_polar": false, "nearest_neighbours_Å": {"Sc–Rh": 2.71, "Mg–Rh": 2.73, "Rh–In": 2.76}, "neighbours": {"Sc": "8 Rh (1 at 2.71, 6 at 2.75 and 1 at 2.78 Å), 3 Mg at 3.17 Å and 3 In at 3.18 Å", "Mg": "8 Rh (2 at 2.73 and 6 at 2.74 Å) and 6 Sc at 3.17 Å", "Rh1": "1 Mg at 2.73 Å, 4 Sc (3 at 2.75 and 1 at 2.78 Å), 3 In at 2.76 Å and 6 Rh (3 at 3.17 and 3 at 3.20 Å)", "Rh2": "4 Sc (1 at 2.71 and 3 at 2.75 Å), 3 Mg at 2.74 Å, 1 In at 2.77 Å and 6 Rh (3 at 3.15 and 3 at 3.17 Å)", "In": "8 Rh (6 at 2.76 and 2 at 2.77 Å) and 6 Sc at 3.18 Å"}, "lowest_mixture_of_other_formulas": [{"formula": "ScRh2In", "space_group": "Fm-3m", "share_of_atoms": 0.5, "formation_energy_eV_per_atom": -0.926, "structure_is_from": "the Materials Project"}, {"formula": "ScMgRh2", "space_group": "Fm-3m", "share_of_atoms": 0.5, "formation_energy_eV_per_atom": -0.838, "structure_is_from": "the Materials Project"}], "energy_above_that_mixture_meV_per_atom": -3}, "structure": {"cell": {"a": 4.492, "c": 21.976}, "sites": [["Sc", "6c", 0, 0, 0.2507], ["Mg", "3a", 0, 0, 0], ["Rh", "6c", 0, 0, 0.124], ["Rh", "6c", 0, 0, 0.3741], ["In", "3b", 0, 0, 0.5]], "relaxed_in": "r²SCAN", "before_relaxation": {"source": "a calculated one from the Alexandria database", "space_group": "R-3m", "cell": {"a": 4.528, "c": 22.13}, "sites": [["Sc", "6c", 0, 0, 0.2508], ["Mg", "3a", 0, 0, 0], ["Rh", "6c", 0, 0, 0.1238], ["Rh", "6c", 0, 0, 0.374], ["In", "3b", 0, 0, 0.5]]}}, "notes_on_the_results": {"notes": ["No lower state came from starting with parallel spins."]}, "run_times": {"relaxation_and_ground_state": ["The learned potential PET-MAD, first guess at the structure, which DFT may not use (8 atoms): 13 s on 4 vCPUs (AMD EPYC).", "r²SCAN single point, 5 runs (8 atoms): from 6 s (256 k-points, light settings) to 14 s (256 k-points, spin-polarised, light settings) on 4 vCPUs (AMD EPYC), summing to 55 s.", "r²SCAN relaxation (8 atoms, 338 k-points, 5 steps): 17 s on 4 vCPUs (AMD EPYC).", "r²SCAN single point with band energies (8 atoms, 392 k-points, bands at 180 k-points): 10 s on 16 vCPUs (AMD EPYC).", "Together these used 8.3 vCPU-minutes."]}}